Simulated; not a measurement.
{"title": "On bare hexagonal La₂O₃(0001), WCl₆ converts the oxide: one La atom leaves with Cl ligands, and the rest of the reagent stays", "sort": "conversion", "process": "A model of a step in thermal atomic layer etching. Materials and reagents are varied systematically, so this pair needn't be a known or workable etch.", "surface": "bare hexagonal La₂O₃(0001). The reacting atom is one of the top La atoms, chosen for its low coordination. It starts with 6 O as neighbours.", "notation": "Each energy is that of its equation's right side less the left, so it's negative where energy is released. What isn't in square brackets is a gas.", "series": [{"series": "On oxides, WCl₆ converts the oxide: a metal atom leaves with Cl ligands, and the rest of the reagent stays", "what_changes": "the surface", "here": "bare hexagonal La₂O₃(0001)"}, {"series": "On bare hexagonal La₂O₃(0001), a reagent converts the oxide: one La atom leaves with Cl ligands, and the rest of the reagent stays", "what_changes": "the reagent", "here": "WCl₆"}], "method": {"slab": "The slab was cut from the bulk crystal, with 2 layers of five planes, of which the lowest is held. Its back is bare and relaxed. For this record DFT relaxed all but the 45 held atoms of the slab's 90 (La₃₆O₅₄), in a periodic cell of 11.79 by 11.79 Å at 120° (1.20 nm²) that is 30 Å high.", "dft": "Plane-wave PAW DFT in our DFT code, with a cutoff of 570 eV (around which the plane waves fade out), a 2×2 mesh of k-points shifted from Γ by 0.5 and 0.5 of a step, Gaussian smearing of 0.02 eV and a dipole correction. Each gas is one molecule in a box, at the same cutoff. Structures were converged on r²SCAN+rVV10's own forces, to 0.03 eV/Å unless a doubt says otherwise, by our optimiser, in which a learned potential only chooses the next point. Each energy is then a single point with a search for lower electronic states, magnetic ones included. The values in HSE06-D3(BJ), rev-vdW-DF2, RPBE and ωB97M-V are such single points on r²SCAN+rVV10's structures, and not those methods' own minima or saddles. RPBE has no dispersion term, so can put a state that dispersion binds, as it does a large adsorbed molecule, far too high.", "search": "Each changed surface was searched with the potential PET-MAD-S 1.6, learned from r²SCAN without spin, with D3(BJ) added, in 528 relaxations from random starts, short hot dynamics, ligands placed anew and hops of anions. Only forms in which every ligand is whole and bonded to some metal atom or the new centre, and no other metal atom has moved by over 1.6 Å, were counted. Those counts include a deeper search, from new starts and with more moves of anions, for the surface with 1 W in place of its La atom, and 3 Cl adsorbed. Molecules' shapes and spins were searched with the learned potential OrbMol-v2. DFT relaxed the lowest one or few of each, and its own lowest is given. A lower form may exist."}, "known_errors": ["This sort of step hasn't been checked against measurements on surfaces.", "A search with twice the effort and another seed led DFT to a form of one of the changed surfaces over 0.1 eV lower in 11 of 46 repeated cases (by up to 1.33 eV). Those repeats were made without any deeper search. On halides, slabs with 1.5 to 2.1 times the atoms changed 12 cases' energies by 0.076 eV on average (2.1% of their mean size), and by at most 0.22. VASP, on the same structures and where it found the same total moments, changed 26 cases' energies by 0.035 eV on average (1.3% of their mean size), and by at most 0.18. A finer k-mesh changed 24 cases' energies by 0.007 eV on average (0.2% of their mean size), and by at most 0.08.", "With two or more ligands on the atom, one search alone can miss a far lower form. ", "Molecules and crystals passed our check of the changes between like cases, against measured or tabulated enthalpies, which include the vibrations that these energies lack. r²SCAN+rVV10's mean errors, with their shares of the enthalpies' mean size, were 0.17 eV (5%) for 19 sublimations of halides, 0.10 eV (9%) for 13 gaseous dimers and adducts, 0.31 eV (33%) for 9 gas reactions that each exchange two to four F for Cl (half of it from InF₃ alone) and 0.33 eV (35%) for 4 reactions that form gaseous acetylacetonates. In the first two groups its values mostly lie above the enthalpies. On r²SCAN+rVV10's structures the four shares were 4, 8, 50 and 52% in HSE06-D3(BJ); 11, 10, 39 and 46% in rev-vdW-DF2; 43, 42, 41 and 53% in RPBE; 4, 5, 35 and 24% in ωB97M-V.", "Energies are electronic ones, extrapolated to no smearing, with no zero-point, thermal or entropy terms and no spin–orbit coupling. They hold for this slab and coverage, and the slab's size wasn't varied for this case.", "These are differences between minima. No barrier was calculated, nor any decomposition of the ligands, and each gas is the one written molecule, though some would condense or form larger ones.", "A conversion counts from the free reagent and the bare surface, so it includes the binding of all that stays. The merely adsorbed reagent may lie far lower, so a negative value doesn't show that the oxide is etched."], "values": [{"quantity": "energy of the conversion", "definition": "[the starting surface] + WCl₆ → [the surface with 1 W in place of its La atom, and 3 Cl adsorbed] + LaCl₃", "eV": {"r²SCAN+rVV10": -6.02, "HSE06-D3(BJ)": -6.35, "rev-vdW-DF2": -5.22, "RPBE": -5.18, "ωB97M-V": -6.48}, "agreement": "The 4 methods with dispersion agree on the sign, and span 1.26 eV, or 21% of r²SCAN+rVV10's value. RPBE, without dispersion, has the same sign as r²SCAN+rVV10."}], "states": {"about": "All of these are r²SCAN+rVV10's, unless a key names another method. An atom's number is its place in the cell, and a bonded neighbour is any atom within about 1.3 times the sum of the covalent radii. A slab's gap and edges are those of the whole thin slab at its k-points, surface states and underside included, so they aren't the material's own. Those points omit Γ, so they can overstate even the slab's gap, and serve only to compare states. Where a molecule has no bound empty level, its LUMO is a state of its box. The dipole is the whole cell's, and is positive where its positive end is on top. Numbers differ from state to state. Positions are those of the reacting atom, its ligands and their bonded neighbours, or of the atoms around a vacancy, with the vacuum along +z.", "each": [{"state": "the starting surface", "formula": "La₃₆O₅₄", "bonded_neighbours_Å": {"La78": "O87 2.35, O90 2.35, O86 2.35, O69 2.72, O70 2.72, O72 2.72"}, "bonds_that_tie_it_to_the_surface_Å": {"La78": [2.35, 2.35, 2.35, 2.72, 2.72, 2.72]}, "bader_charges_e": {"La78": 2.09}, "gap_eV": {"r²SCAN+rVV10": 4.45, "HSE06-D3(BJ)": 5.39}, "band_edges_from_the_vacuum_eV": {"r²SCAN+rVV10": {"highest_filled": -5.74, "lowest_empty": -1.29}, "HSE06-D3(BJ)": {"highest_filled": -6.37, "lowest_empty": -0.98}}, "dipole_e_Å": 0.01, "positions_Å": "O69 0.00 6.80 14.16; O70 1.96 10.20 14.16; O72 3.92 6.80 14.16; La78 1.96 7.94 15.67; O86 1.96 5.67 16.27; O87 0.00 9.07 16.27; O90 3.92 9.07 16.27"}, {"state": "WCl₆", "formula": "WCl₆", "bonded_neighbours_Å": {"W1": "Cl2 2.29, Cl6 2.29, Cl4 2.29, Cl7 2.29, Cl5 2.29, Cl3 2.29"}, "bader_charges_e": {"W1": 2.55, "Cl7": -0.42}}, {"state": "the surface with 1 W in place of its La atom, and 3 Cl adsorbed", "formula": "La₃₅WO₅₄Cl₃", "other_starts_relaxed_by_dft_lie_higher_by_eV": [0.21, 0.32, 0.32], "bonded_neighbours_Å": {"W90": "O89 1.78, O85 1.85, O86 1.85, O72 1.97, O70 1.98"}, "bonds_that_tie_it_to_the_surface_Å": {"W90": [1.78, 1.85, 1.85, 1.97, 1.98]}, "ligands'_bonds_to_metal_atoms_Å": ["Cl: Cl91–La73 3.06, Cl91–La74 3.02, Cl91–La77 2.91", "Cl: Cl92–La73 3.04, Cl92–La78 2.95, Cl92–La80 2.95", "Cl: Cl93–La73 3.06, Cl93–La75 3.02, Cl93–La76 2.90"], "bader_charges_e": {"W90": 2.99, "Cl91": -0.76, "Cl92": -0.74, "Cl93": -0.76, "sum over the ligands": -2.25}, "gap_eV": {"r²SCAN+rVV10": 3.59, "HSE06-D3(BJ)": 4.61}, "band_edges_from_the_vacuum_eV": {"r²SCAN+rVV10": {"highest_filled": -6.54, "lowest_empty": -2.94}, "HSE06-D3(BJ)": {"highest_filled": -7.16, "lowest_empty": -2.55}}, "dipole_e_Å": -0.61, "positions_Å": "O70 2.05 9.57 14.46; O72 3.39 7.17 14.45; La73 7.89 11.36 15.80; La74 0.00 4.67 15.76; La75 -1.81 7.89 15.77; La76 -0.02 11.13 15.86; La77 3.70 4.64 15.86; La78 3.97 11.21 15.88; La80 5.85 8.01 15.88; O85 1.85 6.34 16.36; O86 0.54 8.67 16.36; O89 3.41 8.75 16.76; W90 2.15 8.04 15.71; Cl91 1.88 3.47 17.80; Cl92 5.94 10.22 17.84; Cl93 -1.93 10.13 17.80"}, {"state": "LaCl₃", "formula": "LaCl₃", "bonded_neighbours_Å": {"La1": "Cl3 2.58, Cl4 2.58, Cl2 2.58"}, "bader_charges_e": {"La1": 2.07, "Cl2": -0.69, "Cl3": -0.69, "Cl4": -0.69}, "homo_lumo_gap_eV": {"r²SCAN+rVV10": 4.88, "HSE06-D3(BJ)": 5.58}, "positions_Å": "La1 8.31 8.38 8.52; Cl2 6.22 7.99 7.06; Cl3 9.83 6.35 8.91; Cl4 9.49 10.66 8.24"}]}, "run_times": ["r²SCAN+rVV10 relaxation in our DFT code, with the learned potential PET-MAD choosing the steps, 5 runs (90 to 93 atoms): 78 to 358 s each on 16 vCPUs (AMD EPYC, Intel Xeon).", "r²SCAN+rVV10 single point in our DFT code, with a search for lower electronic states, 5 runs (90 to 93 atoms): 175 to 651 s each on 16 vCPUs (AMD EPYC, Intel Xeon).", "search for low forms with the learned potential PET-MAD and D3(BJ), 4 runs (92 to 93 atoms): 1,822 to 3,362 s each on 16 vCPUs (AMD EPYC, Intel Xeon).", "search for low forms with the learned potential PET-MAD and D3(BJ) (90 atoms): 1,950 s on 32 vCPUs (AMD EPYC).", "rev-vdW-DF2 single point in our DFT code, with a search for lower electronic states, 2 runs (90 to 93 atoms): 117 to 564 s each on 16 vCPUs (AMD EPYC, Intel Xeon Platinum 8259CL).", "RPBE single point in our DFT code, with a search for lower electronic states, 2 runs (90 to 93 atoms): 113 to 308 s each on 16 vCPUs (AMD EPYC, Intel Xeon).", "HSE06-D3(BJ) single point in our DFT code, with a search for lower electronic states (90 atoms): 36 s on one H200.", "ωB97M-V single point in our DFT code, with a search for lower electronic states (90 atoms): 90 s on one H200.", "search for a molecule's low forms with the learned potential OrbMol-v2, 2 runs (4 to 7 atoms): 12 to 17 s each on 8 vCPUs (AMD EPYC, Intel Xeon).", "r²SCAN+rVV10 relaxation of a molecule in our DFT code, with the learned potential OrbMol-v2 choosing the steps, 2 runs (4 to 7 atoms): 17 to 18 s each on 16 vCPUs (AMD EPYC).", "r²SCAN+rVV10 single point of a molecule in our DFT code, with a search for lower electronic states, 2 runs (4 to 7 atoms): 38 to 52 s each on 8 vCPUs (AMD EPYC).", "rev-vdW-DF2 single point of a molecule in our DFT code, with a search for lower electronic states, 2 runs (4 to 7 atoms): 26 s each on 8 vCPUs (AMD EPYC).", "RPBE single point of a molecule in our DFT code, with a search for lower electronic states, 2 runs (4 to 7 atoms): 12 to 13 s each on 8 vCPUs (AMD EPYC).", "HSE06-D3(BJ) single point of a molecule in our DFT code, with a search for lower electronic states (7 atoms): 8 s on one H200.", "ωB97M-V single point of a molecule in our DFT code, with a search for lower electronic states (7 atoms): 18 s on one H200.", "a run of our DFT code that needed more memory, 2 runs (93 atoms): 613 to 3,354 s each on 16 vCPUs (AMD EPYC 9755, Intel Xeon Platinum 8488C).", "HSE06-D3(BJ) single point in our DFT code, with a search for lower electronic states (93 atoms): 31 s on one H100.", "ωB97M-V single point in our DFT code, with a search for lower electronic states (93 atoms): 95 s on one H100.", "HSE06-D3(BJ) single point of a molecule in our DFT code, with a search for lower electronic states (4 atoms): 31 s on 8 vCPUs (AMD EPYC).", "ωB97M-V single point of a molecule in our DFT code, with a search for lower electronic states (4 atoms): 78 s on 8 vCPUs (AMD EPYC)."]}